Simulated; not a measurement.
{"material": "amorphous Al₇₁Mg₂₉ oxide", "nominal_atomic_percent": {"Al": 30.15, "Mg": 12.31, "O": 57.54}, "how_its_cells_were_made": "The learned potential PET-MAD-S 1.6 cooled 6 melts of about 99 atoms (starting temperature 3100 to 3300 K) at 69 to 72 K/ps, with its pressure corrected to DFT's, to 45% of their starting temperature, and then to 300 K in a few ps. VASP, in r²SCAN+rVV10 without spin, then relaxed each glass's atoms and volume at 0 K. Springs kept the hot anions from pairing. So fast a quench leaves more disorder than a real glass has, and the composition may really crystallise or unmix.", "cell": "Number 2 of 6. One cell's values scatter about the glass's.", "atoms_in_the_cell": {"Al": 30, "Mg": 12, "O": 57}, "structure": {"method": "A learned potential's quench, last relaxed in r²SCAN+rVV10 by our DFT code.", "cubic_cell_side_angstrom": 10.273, "positions_angstrom": {"Al": [[7.74, 6.72, 1.4], [3.69, 2.82, 0.64], [2.26, 7.58, 5.55], [10.2, 1.37, 8.29], [9.75, 4.44, 1.91], [6.42, 7.77, 3.96], [7.47, 2.86, 6.44], [9.03, 0.51, 5.89], [6.05, 0.29, 5.07], [4.46, 5.47, 4.43], [4.46, 7.22, 2.22], [5.43, 5.31, 0.1], [1.6, 8.19, 2.38], [3.11, 0.3, 5.4], [4.95, 0.11, 9.89], [2.3, 5.31, 1.68], [4.54, 8.51, 7.34], [8.51, 1.82, 0.54], [0.56, 6.2, 7.72], [4.34, 3.03, 6.17], [7.71, 5.23, 4.09], [0.08, 6.91, 10.18], [6.71, 0.13, 2.25], [9.7, 9.53, 0.66], [8.3, 2.22, 3.59], [6.92, 9.46, 7.84], [4.27, 5.44, 7.51], [1.26, 5.0, 4.53], [0.33, 10.19, 3.81], [1.81, 3.16, 6.95]], "Mg": [[2.62, 0.75, 8.33], [2.99, 7.56, 9.54], [2.32, 2.55, 3.73], [8.31, 4.78, 9.18], [10.21, 8.8, 7.9], [9.72, 7.48, 5.01], [6.92, 6.19, 6.9], [3.7, 0.19, 2.61], [5.3, 3.24, 2.86], [5.9, 2.77, 9.0], [1.2, 4.23, 9.4], [9.62, 4.01, 6.09]], "O": [[7.94, 4.47, 7.17], [3.27, 8.59, 2.11], [6.37, 7.47, 2.2], [6.72, 1.79, 2.91], [4.32, 6.64, 0.48], [5.26, 5.42, 6.07], [3.63, 5.64, 2.72], [8.58, 5.6, 2.57], [7.44, 1.27, 5.43], [9.55, 9.37, 4.96], [9.0, 7.8, 0.88], [6.72, 9.49, 3.81], [5.65, 9.79, 6.57], [3.09, 1.68, 6.52], [6.07, 4.95, 3.57], [5.82, 2.59, 6.96], [9.2, 2.09, 6.95], [1.54, 6.25, 9.18], [3.21, 8.98, 6.09], [7.76, 2.88, 9.67], [0.81, 7.51, 6.62], [9.69, 1.38, 4.21], [2.52, 4.09, 0.46], [5.2, 3.7, 0.87], [1.36, 2.41, 8.54], [4.75, 7.34, 4.13], [5.24, 10.23, 1.34], [5.32, 4.79, 8.73], [0.59, 8.67, 9.79], [4.07, 1.68, 9.61], [9.77, 0.9, 9.93], [3.4, 2.08, 2.17], [4.04, 3.53, 4.5], [8.2, 0.2, 1.36], [3.59, 7.03, 7.66], [0.87, 0.17, 7.44], [0.63, 4.5, 7.46], [7.61, 6.86, 4.94], [3.85, 9.38, 8.88], [6.22, 7.81, 7.83], [7.12, 5.74, 0.15], [8.55, 9.74, 7.34], [3.29, 4.03, 7.24], [1.98, 0.54, 4.08], [1.26, 3.36, 5.26], [0.48, 9.58, 2.14], [2.64, 5.89, 5.15], [9.04, 2.82, 1.99], [1.3, 6.76, 1.41], [8.11, 3.6, 4.75], [9.95, 5.56, 4.95], [1.11, 4.44, 2.8], [4.51, 0.67, 4.4], [6.47, 0.28, 9.11], [9.36, 6.69, 8.54], [1.3, 7.97, 4.08], [9.94, 4.94, 0.24]]}}, "density": {"method": "The volume that VASP's r²SCAN+rVV10 gave after the learned potential's quench.", "known_error": "It was 4% from the measured density (root mean square) in 45 oxide glasses and dense films.", "g_per_cm3": 3.08}, "thermal_conductivity": {"method": "Calculated by the harmonic theory of Allen and Feldman, in r²SCAN+rVV10 without spin, by our plane-wave PAW DFT code. That relaxed the cell's atoms again at its volume, to 0.003 eV/Å, and found its force constants by perturbation theory, at 500 eV and Γ. They were interpolated to 4×4×4 wavevectors, with the long-ranged forces of the Born charges. A mode's diffusivity sums its couplings to the others by the heat flux, and we gave that sum's delta function a Gaussian's standard deviation of 1.5 meV, which is four spacings of the lower half of the modes. The modes have Bose–Einstein statistics, and the structure is frozen at every temperature. Anharmonicity, the long free paths of sound waves, any electrons' heat and a film's interfaces are left out.", "known_error": "It usually reads low, and it failed its check on films. For about 55 bulk oxide glasses at room temperature, it gave a median 0.8 of the measured value, and 0.65 to 1.1 for eight in ten. About a quarter of those were measured as diffusivities, which we multiplied by our own heat capacities. For 19 oxide and nitride films the median was 0.8 too, but that range was 0.5 to 1.6, and it predicted the changes between one laboratory's films no better than assuming none. In–Zn and In–Ga–Zn oxides read 0.45 to 0.75, and no oxide of Hf or Zr could be checked. Other temperatures are nearly unchecked, and the cold values can be much lower still, as Si₃N₄'s was at 100 K.", "at_300_k_w_per_m_k": 1.48, "along_x_y_and_z_at_300_k_w_per_m_k": [1.44, 1.54, 1.46], "by_temperature_w_per_m_k": {"100 K": 0.591, "150 K": 0.927, "200 K": 1.18, "250 K": 1.36, "300 K": 1.48, "400 K": 1.65, "500 K": 1.74, "600 K": 1.8}}, "dielectric_response": {"method": "Perturbation theory in r²SCAN+rVV10 by our DFT code, on a shifted 2×2×2 mesh, with the ions' part from the harmonic modes at Γ. One soft mode can dominate that part in a cell.", "known_error": "These weren't themselves checked against measurements. In 356 oxide cells both constants were a median 2% above those of a method in VASP, whose static constant erred by about 25% against measured oxides. That one was 1.6 to 1.8 times too high for five of nine films with much La or Zr, and only 0.4 to 0.6 of the four highest measured constants, those of Nb₂O₅, SrTa₂O₆, LaLuO₃ and a bismuth borate.", "electronic_dielectric_constant": 2.8, "static_dielectric_constant": 9.81, "mean_born_charges_e": {"Al": 2.67, "Mg": 2.03, "O": -1.83}}, "run_times": ["r²SCAN+rVV10 relaxation, perturbation theory with a field and Allen–Feldman sums in our DFT code (99 atoms): 339 s on 16 vCPUs (AMD EPYC)."]}